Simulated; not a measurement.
{"formula": "Ba3RhBi", "space_group": "Pm-3m", "property": "band gap", "method": {"name": "HSE06, without phonons or spin–orbit coupling, but for the values that name the coupling", "program": "dft", "known_error": "In our tests HSE06 closed several narrow gaps, of up to 0.3 eV, and an optical one of 0.75 eV. A zero can also be false where the real crystal has a lower symmetry."}, "structure": {"cell": {"a": 5.772}, "sites": [["Ba", "3c", 0, 0.5, 0.5], ["Rh", "1b", 0.5, 0.5, 0.5], ["Bi", "1a", 0, 0, 0]], "relaxed_in": "r²SCAN+rVV10", "starting_structure": "a calculated one from the Alexandria database"}, "values": {"band_gap_eV": 0.0, "band_gap_with_spin_orbit_eV": 0.0}, "ground_state": {"method": "r²SCAN+rVV10", "program": "dft", "energy_above_hull_meV_per_atom": 63, "band_gap_eV": 0.0, "band_gap_with_spin_orbit_eV": 0.0, "magnetic_order": "none"}, "notes_on_the_results": {"notes": ["When HSE06 is made self-consistent with spin–orbit coupling, any gap is still under 0.05 eV."]}, "run_times": {"this_property": ["HSE06 single point with band energies (5 atoms, 5×5×5 k-mesh, bands at 2 k-points): 18 s on 16 vCPUs (Intel Xeon).", "HSE06+SOC single point with band energies (5 atoms, 5×5×5 k-mesh, bands at 2 k-points): 3.1 min on 16 vCPUs (Intel Xeon).", "Together these used 54 vCPU-minutes."]}}